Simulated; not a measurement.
{"formula": "Rb4Nb2Si8O23", "space_group": "P-1", "property": "effective masses", "method": {"name": "r²SCAN without spin–orbit coupling or phonons, as the bare bands' conductivity masses, averaged over each edge's carriers at 300 K", "program": "The DFT code and BoltzTraP2 26.3.1"}, "notes": ["A carrier's mass is the harmonic mean over directions.", "The distance to the next band is the least at one k-point, among the states within 0.1 eV of the edge.", "A density-of-states mass gives the effective density of states at 300 K, and can lie under the conductivity mass where a band isn't parabolic.", "Values are capped at 50 mₑ. A heavier mass is only rough, and the interpolation's noise can make it far too light.", "Coordinates of k are in the reciprocal axes of the conventional cell.", "The remaining notes are on the crystal's structure and ground state.", "In a wide-gap oxide of Ti, V, Nb, Ta, Mo or W, the gap in r²SCAN is typically 0 to 15% below the measured edge of absorption, by our tests."], "caution": "Some of these results are doubtful; see the notes after them.", "structure": {"cell": {"a": 6.919, "b": 7.794, "c": 11.037, "alpha": 76.36, "beta": 89.03, "gamma": 71.54}, "sites": [["Rb", "2i", 0.291, 0.2792, 0.4934], ["Rb", "2i", 0.3147, 0.2225, 0.1475], ["Nb", "2i", 0.2152, 0.7559, 0.6808], ["Si", "2i", 0.0534, 0.3635, 0.7854], ["Si", "2i", 0.1562, 0.7969, 0.9971], ["Si", "2i", 0.1667, 0.8323, 0.368], ["Si", "2i", 0.4995, 0.302, 0.8046], ["O", "1a", 0, 0, 0], ["O", "2i", 0.0243, 0.5712, 0.7124], ["O", "2i", 0.0221, 0.7498, 0.2996], ["O", "2i", 0.0568, 0.0493, 0.3626], ["O", "2i", 0.0711, 0.6412, 0.0869], ["O", "2i", 0.1751, 0.7657, 0.8605], ["O", "2i", 0.2275, 0.7066, 0.5082], ["O", "2i", 0.293, 0.2455, 0.829], ["O", "2i", 0.3734, 0.8975, 0.6484], ["O", "2i", 0.3792, 0.7735, 0.0578], ["O", "2i", 0.3711, 0.821, 0.2881], ["O", "2i", 0.4567, 0.5191, 0.7451]], "relaxed_in": "r²SCAN", "starting_structure": "a measured one from the Crystallography Open Database"}, "values": {"electron_mass_mₑ": 21, "electron_masses_by_direction_mₑ": {"at 13° from [1−1−1]": 8.4, "at 3° from [1−11]": 44, "at 13° from [110]": "over 50"}, "electron_density_of_states_mass_mₑ": 14, "effective_density_of_conduction_states_at_300_K_per_cm3": 1.4e+21, "conduction_bottom_at": "zone-boundary point k = (0.5, 0.5, 0)", "distance_to_the_next_conduction_band_eV": 0.0, "hole_mass_mₑ": 17, "hole_masses_by_direction_mₑ": {"at 5° from [011]": 8.0, "at 23° from [11−1]": 27, "at 9° from the normal to the bc plane": "over 50"}, "hole_density_of_states_mass_mₑ": 8.8, "effective_density_of_valence_states_at_300_K_per_cm3": 6.5e+20, "valence_top_at": "Γ", "distance_to_the_next_valence_band_eV": 0.06}, "ground_state": {"method": "r²SCAN", "program": "dft", "energy_above_hull_meV_per_atom": 0, "magnetic_order": "none"}, "notes_on_the_results": {"notes": ["Electrons, whose edge lies at the zone-boundary point k = (0.5, 0.5, 0): 8.36 mₑ at 13° from [1−1−1], 44.2 at 3° from [1−11] and 340 at 13° from [110], with a harmonic mean of 20.7. Their density-of-states mass, with all bands and valleys, is 14.4 mₑ. At the edge's own wavevector, the next band lies 0.08 eV higher. Among the states within 0.1 eV of the edge, that vertical distance falls to zero.", "Holes, whose edge lies at Γ: 8.03 mₑ at 5° from [011], 27.2 at 23° from [11−1] and 81 at 9° from the normal to the bc plane, with a harmonic mean of 17.3. Their density-of-states mass, with all bands and valleys, is 8.80 mₑ. At the edge's own wavevector, the next band lies 0.16 eV lower. Among the states within 0.1 eV of the edge, that vertical distance falls to about 0.06 eV."], "on_the_method": {"known_error": "We have no test on bands as narrow as its electrons' and holes', whose masses depend strongly on the functional, and whose real carriers often hop as small polarons."}}, "run_times": {"this_property": ["r²SCAN single point with band energies, 4 runs (37 atoms, 18 k-points): from 25 s (bands at 51 k-points) to 63 s (bands at 320 k-points) on 16 vCPUs (AMD EPYC), summing to 3.3 min.", "BoltzTraP2, band interpolation and Boltzmann transport (37 atoms, 9 bands, 310 irreducible k-points): 4 s on 4 vCPUs (AMD EPYC).", "Together these used 53 vCPU-minutes."]}}